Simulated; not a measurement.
{"formula": "CsErCdTe3", "space_group": "Cmcm", "property": "refractive index and optical absorption", "method": {"name": "r²SCAN+rVV10 by independent particles, moved to HSE06's gap, without excitons, local fields, phonons or spin–orbit coupling", "program": "our DFT code"}, "notes": ["If p, d or f levels of Te form a band edge, spin–orbit coupling mixes them, which can brighten a weak or forbidden transition, though not one that parity forbids, and can shrink the spread between polarisations. The 4f electrons of Er are held in the core, so every transition from or to them is missing, and the real crystal can absorb light below these onsets.", "The onsets share the error of HSE06's gap. In our tests on six semiconductors with 4f electrons in the core, HSE06's gap was narrower than the measured one, mostly an edge of absorption, by 0.35 eV on average and by up to 0.6.", "The remaining notes are on the crystal's structure and ground state.", "Er is calculated as trivalent, with its 4f electrons held in the core, so their moment and levels are left out. Its PAW file is pslibrary's, regenerated with an added f projector that was set by agreement with VASP.", "The gap in r²SCAN+rVV10 is typically 20 to 30% too narrow, by our tests.", "With spin–orbit coupling a gap in r²SCAN+rVV10 is usually too narrow, so it needn't be nearer the real one than the gap without.", "The ground state's values with spin–orbit coupling are our DFT code's without it, plus the changes that VASP finds in r²SCAN, since our DFT code can't add it with our PAW files that hold 4f electrons in the core."], "caution": "Some of these results are doubtful; see the notes after them.", "values": {"refractive_index_at_long_wavelengths": 2.53, "electronic_permittivity": 6.41, "refractive_index_at_589_nm": 2.8, "refractive_index_at_589_nm_by_polarisation": {"along a": 2.88, "along b": 2.63, "along c": 2.88}, "birefringence_at_long_wavelengths": 0.172, "birefringence_at_589_nm": 0.251, "abbe_number": null, "onset_of_direct_absorption_at_1_per_μm_eV": 2.36, "onset_above_band_gap_eV": 0.16, "onset_of_direct_absorption_at_10_per_μm_eV": 3.0, "direct_absorption_at_589_nm_per_μm": 0, "efficiency_of_an_ideal_solar_cell_0.5_μm_thick_by_direct_absorption_percent": 13.2}, "structure": {"cell": {"a": 4.465, "b": 16.732, "c": 11.707}, "sites": [["Cs", "4c", 0, 0.2511, 0.25], ["Er", "4a", 0, 0, 0], ["Cd", "4c", 0, 0.5416, 0.25], ["Te", "4c", 0, 0.9362, 0.25], ["Te", "8f", 0, 0.3762, 0.5435]], "relaxed_in": "r²SCAN+rVV10", "starting_structure": "a measured one from the Crystallography Open Database"}, "ground_state": {"method": "r²SCAN+rVV10", "program": "our DFT code", "energy_above_hull_meV_per_atom": 0, "magnetic_order_without_4f_moments": "none"}, "notes_on_the_results": {"notes": ["Every transition is moved up by 0.37 eV, which makes the least direct gap 2.26 eV, as in HSE06. The band gap in HSE06 is 2.20 eV, and without phonons nothing is absorbed between the two.", "The transition across r²SCAN+rVV10's least direct gap, at Γ, is weak: its Kane energy 2|p|²/m is 0.03 eV, as a mean over polarisations (0.10 along a, 0.00 along b and 0.00 along c). The first transition at that point whose mean Kane energy is 1 eV or more lies 0.33 eV higher.", "Some polarisation reaches 1 per μm at 2.32 eV, and at 2.92 eV all of them do, a spread of 0.60 eV. By axis, it is first reached at 2.32 eV along a, 2.60 eV along b and 2.92 eV along c.", "Up to 9 eV, the mean ε₂, smoothed, has peaks of 11 at 3.9 eV, 9.7 at 4.6 eV and 8.8 at 6.2 eV.", "The mean index rises by 0.2709 from 656 to 486 nm, for an Abbe number of 6.6, which doesn't count, since the crystal absorbs at or near those wavelengths.", "Sunlight (AM1.5G) offers 10.7 mA/cm² above the band gap of 2.20 eV, of which a film 500 nm thick on a mirror, with no reflection at its front, absorbs 7.6 by direct transitions. With only the radiative loss of a perfect absorber with that gap, a film's efficiency would be 13.2%.", "Spin–orbit coupling, which is left out, narrows the least direct gap by an estimated 0.25 eV, and may move the onsets by as much. The absorption at 589 nm could then be much stronger.", "The remaining notes are on the crystal's structure and ground state.", "The ground state's band edges weren't searched for again with spin–orbit coupling, so its gap with that may be too wide."], "on_the_method": {"known_error": "We have no test with 4f electrons held in the core, and in our tests on 54 other crystals with direct gaps over 1.2 eV, it missed the refractive index measured below the gap by 3% on average."}}, "run_times": {"this_property": ["Our DFT code, HSE06 single point with band energies (12 atoms, 24 k-points, bands at 3 k-points): 3.1 min on 16 vCPUs (AMD EPYC).", "Our DFT code, r²SCAN+rVV10 single point with independent-particle optics, 2 runs (12 atoms, 40 k-points): 51 s (1 k-point for the optics, 36 empty bands) and 8.7 min (85 empty bands) on 4 vCPUs (AMD EPYC).", "Together these used 87 vCPU-minutes."]}}